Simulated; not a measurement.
{"formula": "CaFe4P12", "space_group": "Im-3", "property": "magnetic moments under pressure", "method": {"name": "r²SCAN, from cells of slightly less and more volume with the shape and atoms relaxed, at 0 K", "program": "dft", "known_error": "In our tests of r²SCAN on three strongly magnetic metals, the net moment's fall with pressure was within 12% of the measured one in two of them, but three times too small in YFe₂, and in 29 crystals whose d ln m/d ln V was 1 or more, another meta-GGA found no magnetic order in half, and typically differed by a factor of two in the rest."}, "notes": ["The remaining notes are on the crystal's structure and ground state.", "r²SCAN puts the magnetic metals Cr, Fe and Co too low in energy beside many of their compounds, so one that has been made can seem unstable, most of all where that element is among its competing phases."], "caution": "Some of these results are doubtful; see the notes after them.", "structure": {"cell": {"a": 7.782}, "sites": [["Ca", "2a", 0, 0, 0], ["Fe", "8c", 0.25, 0.25, 0.25], ["P", "24g", 0, 0.1489, 0.3529]], "relaxed_in": "r²SCAN", "starting_structure": "a calculated one from the Alexandria database"}, "values": {"log_moment_slope_with_log_volume": 4.03, "hydrostatic_bulk_modulus_GPa": 152}, "ground_state": {"method": "r²SCAN", "program": "dft", "energy_above_hull_meV_per_atom": 30, "magnetic_order": "ferromagnetic"}, "notes_on_the_results": {"notes": ["With 2% less and more volume (steps of 0.02 in ln V), and the shape and atoms relaxed, in the same magnetic order, the pressure changes by +3.17 and −2.90 GPa, which is a bulk modulus of 152 GPa.", "The integral of the spin density's size, which is 0.14 μB per atom, changes by −8.70% when squeezed and by +7.41% when stretched, so d ln m/d ln V is 4.03. The net moment changes by −0.103 and +0.067 μB per formula unit.", "Its elastic constants didn't settle whether the structure is mechanically stable, and these results are for it with its symmetry kept.", "The remaining notes are on the crystal's structure and ground state.", "DFT often gives a metal weak moments that the real one lacks, so this one's may not be real."]}, "run_times": {"this_property": ["r²SCAN relaxation in a fixed cell, 3 runs (17 atoms, 8×8×8 k-mesh, spin-polarised): from 26 s to 50 s (both of those: 3 steps) on 16 vCPUs (Intel Xeon), summing to 1.8 min."]}}